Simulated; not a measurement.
{"formula": "Mo3O4(PO4)3", "space_group": "P-1", "property": "relaxed structure and formation energy", "method": {"name": "r²SCAN+U (U = 2.7 eV on Mo)", "program": "dft", "known_error": "On oxides and halides with a U in our tests, it missed measured formation enthalpies by 0.03 eV per atom and volumes by 1% on average. Its competing phases and elements may have used any of our builds. Put on one zero, their energies agreed within 0.13 meV per atom in nine of ten, but about one magnetic run in fifty ended in another state."}, "notes": ["A learned potential took the relaxation's first steps, and DFT finished it. No distortion of lower symmetry was looked for, except any that an order of spins or orbitals brings, so the crystal may be unstable against one.", "The hull is built from a list of measured and predicted phases of these elements, in the same method. Most of those were relaxed by a learned potential and then loosely by DFT, which in a few left the potential's cell as it was.", "The energies of the metals with a U, and of O₂, F₂ and Cl₂, each have a shift that is fitted to measured formation enthalpies.", "A label such as Mo1 counts that element's sites, in the structure's order.", "The formation energy is relative to Mo's fitted energy, black P (measured enthalpies usually start from red P or else from white P, which lies higher) and O₂'s fitted energy.", "Our list of phases has no other structure of this formula, so none was compared.", "The relaxed crystal is itself among the listed phases, one from the Materials Project.", "The gap in r²SCAN+U may be too narrow, but a U on Mo or W can also open a gap in a crystal that is really a metal.", "r²SCAN+U can choose the wrong magnetic order, or give one to a crystal that really has none.", "A U can give moments to a compound with one d electron that really has none, as it does the metal SrVO₃, and VO₂, whose ions really pair."], "caution": "Some of these results are doubtful; see the notes after them.", "structure": {"cell": {"a": 6.468, "b": 7.778, "c": 12.512, "alpha": 79.87, "beta": 77.28, "gamma": 81.47}, "sites": [["Mo", "2i", 0.0321, 0.1901, 0.1566], ["Mo", "2i", 0.1963, 0.2066, 0.5312], ["Mo", "2i", 0.4046, 0.7457, 0.1621], ["P", "2i", 0.048, 0.4888, 0.3165], ["P", "2i", 0.3131, 0.8478, 0.425], ["P", "2i", 0.4414, 0.8505, 0.8889], ["O", "2i", 0.0354, 0.6448, 0.7369], ["O", "2i", 0.0628, 0.2854, 0.025], ["O", "2i", 0.1196, 0.7536, 0.4797], ["O", "2i", 0.1307, 0.9704, 0.155], ["O", "2i", 0.1441, 0.3973, 0.6291], ["O", "2i", 0.175, 0.6091, 0.2156], ["O", "2i", 0.1553, 0.036, 0.6327], ["O", "2i", 0.2001, 0.4035, 0.3909], ["O", "2i", 0.2746, 0.8278, 0.824], ["O", "2i", 0.2659, 0.0471, 0.4096], ["O", "2i", 0.3396, 0.2281, 0.1646], ["O", "2i", 0.3749, 0.7575, 0.0089], ["O", "2i", 0.3905, 0.7975, 0.305], ["O", "2i", 0.3904, 0.4105, 0.8419], ["O", "2i", 0.4347, 0.0481, 0.8938], ["O", "2i", 0.4912, 0.7799, 0.4882]], "relaxed_in": "r²SCAN+U (U = 2.7 eV on Mo)", "before_relaxation": {"source": "a calculated one from the Materials Project", "space_group": "P-1", "cell": {"a": 6.493, "b": 7.891, "c": 12.837, "alpha": 80.54, "beta": 77.25, "gamma": 81.86}, "sites": [["Mo", "2i", 0.0308, 0.1995, 0.1531], ["Mo", "2i", 0.2065, 0.2151, 0.5291], ["Mo", "2i", 0.4001, 0.7527, 0.1609], ["P", "2i", 0.0536, 0.4874, 0.3157], ["P", "2i", 0.3098, 0.8496, 0.4233], ["P", "2i", 0.4423, 0.8439, 0.8915], ["O", "2i", 0.0392, 0.6449, 0.7335], ["O", "2i", 0.0644, 0.2869, 0.0214], ["O", "2i", 0.1043, 0.7698, 0.4798], ["O", "2i", 0.1214, 0.979, 0.1558], ["O", "2i", 0.1369, 0.4049, 0.6203], ["O", "2i", 0.1651, 0.6112, 0.2179], ["O", "2i", 0.1797, 0.0485, 0.6318], ["O", "2i", 0.2067, 0.4005, 0.3881], ["O", "2i", 0.2777, 0.8169, 0.8264], ["O", "2i", 0.2819, 0.0481, 0.4171], ["O", "2i", 0.3384, 0.2381, 0.1603], ["O", "2i", 0.3692, 0.7583, 0.0095], ["O", "2i", 0.3784, 0.8071, 0.3068], ["O", "2i", 0.3926, 0.4025, 0.8405], ["O", "2i", 0.4398, 0.0406, 0.8917], ["O", "2i", 0.4856, 0.766, 0.486]]}}, "values": {"formation_energy_eV_per_atom": -2.167, "energy_above_hull_meV_per_atom": 15, "band_gap_eV": 0.9, "gap_is_direct": true, "least_direct_gap_eV": 0.9, "density_g_per_cm3": 3.52, "volume_Å3_per_atom": 13.65, "magnetic_order": "ferromagnetic", "kind_of_order_is_decided_in_this_method": false, "net_moment_μB_per_formula_unit": 1.0, "dimensions_of_bonding": 3, "is_polar": false, "nearest_neighbours_Å": {"P–O": 1.5, "Mo–O": 1.66}, "neighbours": {"Mo1": "5 O (2 at 1.67 to 1.73 and 3 at 1.95 to 2.08 Å, the nearest two 107° apart)", "Mo2": "6 O (1 at 1.68 and 5 at 2.00 to 2.12 Å) [MoO₆ octahedron, uneven bonds, angles 79 to 103°]", "Mo3": "6 O (1 at 1.66, 4 at 1.88 to 1.98 and 1 at 2.30 Å) [MoO₆ octahedron, uneven bonds, angles 79 to 101°]", "P1, P2 and P3": "4 O at 1.50 to 1.58 Å", "O1, O3, O5, O6, O9, O10, O11, O12, O13, O15 and O16": "1 P at 1.51 to 1.58 Å and 1 Mo at 1.88 to 2.08 Å (P–O–Mo 127 to 165°)", "O2, O7 and O14": "1 Mo at 1.66 to 1.68 Å", "O4": "2 Mo at 1.73 and 2.30 Å (151° apart)", "O8": "1 P at 1.50 Å and 1 Mo at 2.12 Å (P–O–Mo 137°)"}, "shortest_distances_of_other_pairs_Å": {"Mo–Mo": 3.91}, "lowest_mixture_of_other_formulas": [{"formula": "Mo2O3(PO4)2", "space_group": "Pnma", "share_of_atoms": 0.682, "formation_energy_eV_per_atom": -2.151, "structure_is_by_analogy": true}, {"formula": "MoO(PO4)", "space_group": "P4/n", "share_of_atoms": 0.318, "formation_energy_eV_per_atom": -2.251, "structure_is_from": "the Materials Project"}], "energy_above_that_mixture_meV_per_atom": 15}, "notes_on_the_results": {"notes": ["Another state ties with parallel spins, which are shown by convention.", "The lowest orders that were compared lie within 1 meV per magnetic atom of each other, so in this method the crystal would order only below about 10 K, if at all, unless other pairs of spins couple more strongly.", "Through its 5 O, Mo1 shares corners with 1 Mo (Mo–O–Mo 151°) and 3 P. Through its 6 O, Mo2 shares corners with 5 P. Through its 6 O, Mo3 shares corners with 1 Mo (Mo–O–Mo 151°) and 4 P. Through its 4 O, each P shares corners with 4 Mo.", "The magnetic order is undecided, since the lowest states are too close to rank with confidence.", "The gap depends on the order: in r²SCAN+U and on the same k-points, another state, with opposed spins and no net moment, has a gap that is 0.14 eV wider.", "Occupations of the d shells' natural orbitals, out of 1 for each spin, with U = 2.7 eV on Mo: Mo1, 0.43, 0.41, 0.38, 0.37, 0.34 in both spins; Mo2, majority 0.97, 0.41, 0.37, 0.36, 0.32 and minority 0.38, 0.32, 0.30 × 2, 0.16; Mo3, majority 0.42, 0.40 × 2, 0.36, 0.33 and minority 0.42, 0.40, 0.39, 0.36, 0.31.", "The electrons with a U may settle in several states, and this is the lowest that a search found in this cell.", "The band gap is direct, at Γ. Both edges of the gap belong to the majority spin."]}, "run_times": {"relaxation_and_ground_state": ["The learned potential PET-MAD, first guess at the structure, which DFT may not use (44 atoms): 26 s on 4 vCPUs (AMD EPYC).", "r²SCAN+U single point, 28 runs: from 10 s (44 atoms, 12 k-points, spin-polarised, light settings) to 2.9 min (88 atoms, 45 k-points, spin-polarised) on 16 vCPUs (AMD EPYC), summing to 25 min.", "r²SCAN+U search for the lowest filling of the orbitals, 2 runs (44 atoms, 4 k-points, spin-polarised, light settings): 23 s to 6.3 min each on 4 vCPUs (AMD EPYC).", "r²SCAN+U relaxation, 3 runs (44 atoms): from 43 s (80 k-points, 2 steps) to 4.8 min (80 k-points, spin-polarised, 15 steps) on 16 vCPUs (AMD EPYC), summing to 6.4 min.", "r²SCAN+U single point with band energies, 2 runs (44 atoms, 90 k-points, spin-polarised): 63 s (bands at 7 k-points) and 2.8 min (bands at 156 k-points) on 16 vCPUs (AMD EPYC).", "Together these used 9.9 vCPU-hours."]}}